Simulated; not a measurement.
{"conductor": "Os (hcp)", "boundary": "(20-21)[1-210] symmetric tilt boundary", "disorientation_deg": 31, "series": ["The resistance of grain boundaries in Os (hcp): symmetric tilt about [1-210]", "The resistance of grain boundaries in Os (hcp): twins by 180° about the boundary's normal", "The resistance of the (20-21)[1-210] symmetric tilt boundary in hcp conductors"], "method": "Landauer transmission at zero bias between two semi-infinite perfect crystals, from plane-wave PAW DFT in our DFT code, in r²SCAN, PBEsol, LAK (the meta-GGA of Lebeda, Aschebrock and Kümmel) and PBEsol+SOC (with spin–orbit coupling), all on one structure. The junction's potential comes from a slab of 86 atoms, with about 15 Å or more of each crystal, k-points that span 38 Å or more, a Gaussian smearing of 0.1 eV and no search for lower electronic states. Each crystal's potential comes from a bulk run of its own. The plane waves fade out smoothly around 540 eV in r²SCAN, 330 eV in PBEsol, 570 eV in LAK and 330 eV in PBEsol+SOC. The conductance per area, G, is averaged over the electrons' energies at 300 K, with the atoms at rest, and is summed over 626 inequivalent k-points in r²SCAN, which the program refined. With G₁ and G₂ the perfect crystals' ballistic conductances, the specific resistance is 1/G − (1/G₁ + 1/G₂)/2, a formula that takes the arriving electrons' directions to be randomised. 1 fΩ m² is 10⁻¹⁵ Ω m². In r²SCAN, PBEsol, LAK and PBEsol+SOC we left out the program's second self-consistent run, at 300 K and on refined k-points.", "structure_found_by": "The clean boundary is flat, ordered and at 0 K. 1,682 trials on interatomic potentials, ranked by the learned potential PET-MAD, proposed its forms. r²SCAN relaxed the best in a periodic bicrystal, whose boundaries are about 13 Å apart, and this is the lowest that ended soundly, or the simplest that ties with it. It was then set between two perfect crystals at r²SCAN's lattice, which were held at the offset of that bicrystal's grains, and r²SCAN relaxed the 20 Å between them again, in a slab with about 7 Å or more of each.", "tests": "On 15 ordered grain boundaries in 11 conductors, 25 Å of each crystal in the slab changed the resistance by at most 0.5%. Relaxing a region about 10 Å thicker around each of those boundaries changed its resistance by at most 2%. As a second code, SIESTA with TBtrans repeated 200 of our smaller ordered boundaries in PBEsol, on the same structures and by the same formula. Of those, 95 had a guest, and 183 were drawn at random. It gave no result on 2 more. Our DFT code's whole resistance differed from SIESTA's by a median 1.3%, and by at most 20%.", "lab_check": "This method missed its lab check. As a share of what measured polycrystals show for each boundary crossed, which is itself uncertain by up to twofold, the median resistance of clean coincidence boundaries was about 90% in Al, 20% in Cu and 20% in Ni. Against less certain measurements it was about 50% in Au and 80% in Mo. Aluminium's coherent twin resisted 9 times as much as in its one measurement, in each of two programs. Earlier studies by this method missed too, as real boundaries in bulk metals resisted more than the calculated ones.", "doubts": ["Some of these results are doubtful; see the notes after them."], "results": {"r²SCAN": {"specific_resistance_fOhm_m2": 0.775, "conductance_per_fOhm_m2": 0.6262, "perfect_crystal's_ballistic_conductance_per_fOhm_m2": 1.22, "percent_of_channels_reflected": 48.5, "program's_estimate_of_the_k_sum's_error_in_the_conductance_percent": 0.7}, "PBEsol": {"specific_resistance_fOhm_m2": 0.759, "conductance_per_fOhm_m2": 0.635, "perfect_crystal's_ballistic_conductance_per_fOhm_m2": 1.23, "percent_of_channels_reflected": 48.2, "program's_estimate_of_the_k_sum's_error_in_the_conductance_percent": 0.7}, "LAK": {"specific_resistance_fOhm_m2": 0.863, "conductance_per_fOhm_m2": 0.5826, "perfect_crystal's_ballistic_conductance_per_fOhm_m2": 1.17, "percent_of_channels_reflected": 50.3, "program's_estimate_of_the_k_sum's_error_in_the_conductance_percent": 0.7}, "PBEsol+SOC": {"specific_resistance_fOhm_m2": 0.805, "conductance_per_fOhm_m2": 0.6026, "perfect_crystal's_ballistic_conductance_per_fOhm_m2": 1.17, "percent_of_channels_reflected": 48.5, "program's_estimate_of_the_k_sum's_error_in_the_conductance_percent": 0.8}}, "range_across_methods_as_percent_of_their_mean": 13.0, "resistivity_that_one_such_boundary_across_a_line_every_10_nm_would_add_uOhm_cm": {"r²SCAN": 7.75, "PBEsol": 7.59, "LAK": 8.63, "PBEsol+SOC": 8.05}, "copper_calculated_likewise": {"boundary": "Σ5 (210)[001] symmetric tilt boundary", "specific_resistance_fOhm_m2": {"r²SCAN": 0.142, "PBEsol": 0.14, "LAK": 0.146}, "this_boundary's_over_that": {"r²SCAN": 5.5, "PBEsol": 5.4, "LAK": 5.9}}, "the_boundary": {"about": "In r²SCAN, for the clean boundary in the periodic bicrystal. A bond joins atoms within 3.28 Å. An atom is disturbed if its neighbours lie, as a root mean square, over a tenth of the shortest bond from their places in either grain.", "lattice_constants_A": [2.738, 2.738, 4.318], "energy_J_m2": 1.27, "excess_volume_A3_per_A2": 0.13, "repeat's_area_A2": 24.5, "the_boundary's_plane_is": "a mirror", "disturbed_atoms_per_nm2": 24.5, "net_bonds_missing_per_nm2": 12.2, "shortest_distances_A": {"bicrystal": {"Os–Os": 2.41}, "bulk": {"Os–Os": 2.68}}}, "its_electrons": {"method": "r²SCAN", "percent_reflected_at_0.15_eV_below_the_Fermi_level_at_it_and_0.15_eV_above": [50, 49, 47], "least_and_most_Bader_charge_e": {"between_the_crystals": {"Os": [-0.02, 0.02]}, "in_the_lower_crystal": {"Os": 0.0}}}, "structure": {"repeat_in_the_plane_A": [[2.738, 0.0, 0.0], [-1.369, 8.9547, 0.0]], "lower_crystal": {"fills_the_heights_below_A": 2.922, "vectors_A": [[-2.738, 0.0, 0.0], [-1.369, -8.9547, 0.0], [0.0, -4.1634, 1.1433]], "atoms_A": [["Os", 0.685, 0.936, 5.685], ["Os", 2.054, 3.227, 5.875]]}, "atoms_between_A": [["Os", 2.054, 0.306, 3.407], ["Os", 0.685, 2.595, 3.587], ["Os", 0.685, 5.096, 4.539], ["Os", -0.685, 7.388, 4.729], ["Os", 0.685, 0.935, 5.686], ["Os", 2.054, 3.226, 5.881], ["Os", -0.685, 5.719, 6.822], ["Os", 0.685, 8.01, 7.014], ["Os", 2.054, 1.576, 7.976], ["Os", 0.685, 3.853, 8.162], ["Os", 0.685, 6.344, 9.131], ["Os", -0.685, 8.651, 9.269], ["Os", 0.685, 2.198, 10.303], ["Os", -0.685, 4.477, 10.474], ["Os", -0.685, 6.994, 11.351], ["Os", 2.054, 0.316, 11.501], ["Os", 0.685, 5.115, 12.703], ["Os", 2.054, 2.814, 12.703], ["Os", 2.054, 0.316, 13.906], ["Os", -0.685, 6.994, 14.056], ["Os", -0.685, 4.477, 14.933], ["Os", 0.685, 2.198, 15.104], ["Os", -0.685, 8.651, 16.138], ["Os", 0.685, 6.344, 16.276], ["Os", 0.685, 3.853, 17.245], ["Os", 2.054, 1.576, 17.431], ["Os", 0.685, 8.01, 18.393], ["Os", -0.685, 5.719, 18.585], ["Os", 2.054, 3.226, 19.526], ["Os", 0.685, 0.935, 19.721], ["Os", -0.685, 7.388, 20.678], ["Os", 0.685, 5.096, 20.868], ["Os", 0.685, 2.595, 21.82], ["Os", 2.054, 0.306, 22.0]], "upper_crystal": {"fills_the_heights_above_A": 22.485, "vectors_A": [[2.738, 0.0, 0.0], [1.369, 8.9547, 0.0], [0.0, 4.1634, 1.1433]], "atoms_A": [["Os", 0.685, 8.019, 18.388], ["Os", -0.685, 5.728, 18.579]]}}, "notes_on_the_results": {"doubts": ["In the transmission's longer slab r²SCAN leaves a force of 0.17 eV/Å on a relaxed atom."]}, "run_times": ["r²SCAN relaxation between two leads, in our DFT code (58 atoms): 92 s on 32 vCPUs (Intel Xeon).", "r²SCAN transmission in our DFT code (86 atoms): 758 s on 32 vCPUs (Intel Xeon).", "PBEsol transmission in our DFT code (86 atoms): 274 s on 32 vCPUs (AMD EPYC).", "LAK transmission in our DFT code (86 atoms): 777 s on 32 vCPUs (Intel Xeon).", "PBEsol+SOC transmission in our DFT code (86 atoms): 141 s on one H100."]}